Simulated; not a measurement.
{"formula": "SrAl2O4", "space_group": "P2_1", "property": "relaxed structure and ground state", "method": {"name": "r²SCAN0", "program": "dft", "in_general": "The crystal is relaxed with density functional theory in a plane-wave PAW code, using r²SCAN0, a hybrid of r²SCAN with a quarter of exact exchange, with spin. DFT starts from a learned potential's guess (PET-MAD or PET-OMat) where that lies near the starting structure, and from the starting structure too where the guess goes far. A few collinear magnetic orders are tried wherever a moment survives, and the relaxation keeps the starting symmetry unless such an order lowers it. All this is at 0 K, for perfectly ordered crystals, without zero-point energy, spin–orbit coupling, a Hubbard U or long-range dispersion forces. Here r²SCAN relaxes each crystal first and searches its magnetic orders. r²SCAN0 then relaxes it again on a coarser k-mesh, and its energy is corrected to the usual mesh by the change that r²SCAN shows between the two. In HSE06, where we tested it, that leaves an error of about 2 meV per atom in an insulator, and up to 20 in a metal. Where both functionals give a crystal no moments and a gap of over 0.15 eV, and r²SCAN shows that the coarser mesh displaces its structure, that is corrected in the same way."}, "structure": {"cell": {"a": 5.137, "b": 8.766, "c": 8.407, "beta": 93.49}, "sites": [["Sr", "2a", 0.1992, 0, 0.0303], ["Sr", "2a", 0.2514, 0.9928, 0.4897], ["Al", "2a", 0.2004, 0.3228, 0.3198], ["Al", "2a", 0.2225, 0.3246, 0.708], ["Al", "2a", 0.2711, 0.6545, 0.2001], ["Al", "2a", 0.2881, 0.6618, 0.81], ["O", "2a", 0.0624, 0.1982, 0.8276], ["O", "2a", 0.0972, 0.8269, 0.794], ["O", "2a", 0.1022, 0.509, 0.7324], ["O", "2a", 0.1192, 0.2755, 0.5129], ["O", "2a", 0.3441, 0.5023, 0.3275], ["O", "2a", 0.3528, 0.6066, 0.0081], ["O", "2a", 0.4087, 0.177, 0.2683], ["O", "2a", 0.437, 0.8212, 0.2639]], "relaxed_in": "r²SCAN0", "starting_structure": "a measured one from the Crystallography Open Database", "before_relaxation": {"space_group": "P2_1", "cell": {"a": 5.163, "b": 8.816, "c": 8.447, "beta": 93.42}, "sites": [["Sr", "2a", 0.202, 0, 0.0292], ["Sr", "2a", 0.2507, 0.9929, 0.4905], ["Al", "2a", 0.2025, 0.3222, 0.3191], ["Al", "2a", 0.2236, 0.3244, 0.7087], ["Al", "2a", 0.2713, 0.6535, 0.2003], ["Al", "2a", 0.2842, 0.6615, 0.8105], ["O", "2a", 0.064, 0.1959, 0.826], ["O", "2a", 0.094, 0.8239, 0.794], ["O", "2a", 0.102, 0.5089, 0.735], ["O", "2a", 0.124, 0.2739, 0.513], ["O", "2a", 0.345, 0.4999, 0.327], ["O", "2a", 0.349, 0.6049, 0.01], ["O", "2a", 0.411, 0.1769, 0.264], ["O", "2a", 0.436, 0.8189, 0.265]]}}, "values": {"volume_Å3_per_atom": 13.5, "density_g_per_cm3": 3.61, "formation_energy_eV_per_atom": -3.377, "band_gap_eV": 7.12, "least_direct_gap_eV": 7.22, "magnetic_order": "none"}, "measured": ["Measured at an unlisted temperature: a = 5.163 Å, b = 8.816 Å, c = 8.447 Å and β = 93.42° (Zeitschrift für anorganische und allgemeine Chemie, 1981; COD 2002284). The relaxed volume is 1.5% smaller. In the measured cell, the relaxed fractional coordinates put every atom within 0.04 Å of its measured place."], "notes_on_the_results": {"notes": ["Relaxed SrAl₂O₄: space group P2_1, 28 atoms in the primitive cell, 13.50 Å³ per atom, 3.61 g/cm³", "Neighbours: Sr1 has 8 O at 2.50 to 3.23 Å and 4 Al at 3.21 to 3.36 Å [2 more O at 3.54 to 3.60 Å]. Sr2 has 7 O (6 at 2.51 to 2.69 and 1 at 3.09 Å) [2 more O at 3.51 to 3.55 Å]. Al1, Al2, Al3 and Al4 have 4 O at 1.73 to 1.76 Å [AlO₄ tetrahedron, angles 102 to 115°]. O1, O2 and O6 have 2 Al at 1.74 to 1.76 Å (119 to 141° apart) and 2 Sr (1 at 2.50 to 2.53 and 1 at 2.98 to 3.23 Å). O3, O4, O7 and O8 have 2 Al at 1.73 to 1.76 Å (121 to 137° apart) and 2 Sr at 2.53 to 2.74 Å. O5 has 2 Al at 1.74 Å (127° apart) and 1 Sr at 2.51 Å. The shortest Al–Al distance is 3.02 Å and Sr–Sr 3.86 Å.", "Formation energy: −3.377 eV per atom, from fcc Sr (space group Fm-3m, ferromagnetic in the lowest state that our search found in r²SCAN0, unlike the real metal), fcc Al (space group Fm-3m) and O₂ molecules.", "Magnetism: no moments.", "r²SCAN had relaxed the crystal to 13.69 Å³ per atom.", "Band gap (r²SCAN0): 7.12 eV, indirect, from the zone-boundary point k = (0.5, 0, 0) to Γ. The least direct gap is 7.22 eV, at Γ. On this structure r²SCAN's gap is 5.00 eV, and its least direct gap is 5.09 eV. Here k is in the reciprocal axes of the conventional cell."]}, "run_times": {"this_calculation": ["The learned potential PET-MAD, first guess at the structure, which DFT may not use (28 atoms): 14 s on 4 vCPUs (Intel Xeon).", "r²SCAN single point, 3 runs (28 atoms): from 8 s (12 k-points) to 93 s (24 k-points, spin-polarised) on 4 vCPUs, summing to 2.6 min.", "r²SCAN single point (28 atoms, 108 k-points): 19 s on 16 vCPUs (AMD EPYC).", "r²SCAN relaxation (28 atoms, 24 k-points, 4 steps): 38 s on 4 vCPUs (Intel Xeon Platinum 8488C).", "r²SCAN0 relaxation (28 atoms, 12 k-points, 5 steps): 47 s on 16 vCPUs (AMD EPYC).", "r²SCAN single point with band energies, 2 runs (28 atoms, 24 k-points): 23 s (bands at 10 k-points) and 59 s (bands at 66 k-points) on 4 vCPUs.", "r²SCAN single point with band energies (28 atoms, 24 k-points, bands at 20 k-points): 14 s on 16 vCPUs (AMD EPYC).", "r²SCAN0 single point with band energies (28 atoms, 16 k-points, bands at 1 k-point): 34 s on 16 vCPUs (AMD EPYC).", "Together these used 50 vCPU-minutes."]}}